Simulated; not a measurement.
{"formula": "Mg2Si2As3P", "space_group": "C2", "property": "point defect", "of": {"defect": "Eu on Mg's site"}, "method": {"name": "HSE06 supercell at one k-point, with the atoms held where r²SCAN left them after a search in PBEsol, and corrected for its size", "program": "VASP 6.6.1, with our DFT code for the band gap and the permittivities, and pydefect 0.10.1 for the correction", "known_error": "Levels of a 4f shell weren't checked against measurement, but in r²SCAN Eu's lay 1.1 and 2.9 eV nearer the valence band, in two crystals, than an empirical model of spectra puts them."}, "notes": ["Charges from +5 to −3 were calculated, in a supercell of 48 atoms whose images lie 10.7 Å apart. There, at one mean-value k-point, away from Γ, VASP relaxed 36 defect structures with PBEsol, and then, with r²SCAN, the best at each charge that the defect held. A relaxation stops, often at its first step in the second functional, once it is predicted to gain under 4 meV more in the first or 8 meV in the second, and that gain is counted. One that runs out of steps may have up to 50 meV left. The size correction (after Kumagai and Oba) uses a static permittivity of 10.6 to 10.9 by axis.", "VASP then ran HSE06 on five of the defect's structures and on the perfect cell, with the atoms held. Those are the states that were stable in r²SCAN or might become so, with any other spin that lay lowest in PBEsol but that neither of the two could hold, and the hybrid hasn't tested any other charge. The valence-band top is the perfect cell's highest level, moved by r²SCAN's step from its k-point to the true top, and the gap of 1.8 eV is HSE06's by our DFT code.", "Each charge's spin was set by Hund's rule.", "The remaining notes are on the crystal's structure and ground state.", "The gap in r²SCAN is typically 20 to 30% too narrow, by our tests."], "caution": "Some of these results are doubtful; see the notes after them.", "structure": {"cell": {"a": 12.021, "b": 5.885, "c": 5.848, "beta": 118.53}, "sites": [["Mg", "4c", 0.1212, 0, 0.8647], ["Si", "4c", 0.123, 0.4879, 0.3784], ["As", "2a", 0, 0.7034, 0], ["As", "4c", 0.2501, 0.7409, 0.7149], ["P", "2b", 0, 0.2853, 0.5]], "relaxed_in": "r²SCAN", "starting_structure": "a calculated one from the Open Quantum Materials Database"}, "values": {"stable_charges": null, "transition_levels": null}, "ground_state": {"method": "r²SCAN", "program": "our DFT code", "energy_above_hull_meV_per_atom": 2, "magnetic_order": "none"}, "notes_on_the_results": {"notes": ["Its levels in HSE06 aren't settled, since not every run finished soundly.", "Counting from the valence-band top, the study from r²SCAN's energies, in the same gap, has (+1/0) at 0.60 eV.", "These further numbers aren't settled. By HSE06's own states, at +2, +1, 0 and −1, (+1/0) lies 0.34 eV above the valence-band top."]}, "run_times": {"this_property": ["Our DFT code, r²SCAN single point (8 atoms, 60 k-points): 12 s on 4 vCPUs (Intel Xeon Platinum 8259CL).", "Our DFT code, HSE06 single point with band energies (8 atoms, 60 k-points, bands at 4 k-points): 65 s on 16 vCPUs (AMD EPYC).", "Our DFT code, r²SCAN single point with band energies (8 atoms, 5×5×5 k-mesh, bands at 4 k-points): 11 s on 4 vCPUs (AMD EPYC).", "Our DFT code, r²SCAN DFPT Γ-point phonons, permittivity and Born charges with their ground state (8 atoms, 75 k-points, further k-points of its own for the field's response): 75 s on 4 vCPUs (Intel Xeon 6975P-C).", "pydefect, finite-size charge corrections, 45 runs: 1 to 4 s each on 4 vCPUs, summing to 1.8 min.", "Its runs, timed or not, include those on the perfect crystal, and the semilocal search for the defect's structures."]}}